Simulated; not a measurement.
{"formula": "NiAlP", "space_group": "F-43m", "property": "orbital make-up of the electronic states", "method": {"name": "r²SCAN, with Löwdin's projections of the states", "program": "our DFT code", "known_error": "In our tests on 61 crystals, our DFT code and VASP agreed within 0.05 eV on a centre and 1 point on a share nine times in ten, but another choice of orbitals often changes a share by 10 to 60% of itself, and typically moves a centre by 0.1 eV, or by 0.3 for an early metal's d and 0.7 for a metal's p."}, "notes": ["Our DFT code projects the states on free atoms' orbitals, made orthogonal by Löwdin's method, and our own script averages over energy, so counts and shares are approximate.", "A shell's centre is the mean energy of the middle 80% of its filled states, over all its element's atoms, and its marks are the means around their 10% and 90% points. Its count includes its share of the bonds, so a formally empty shell has one too.", "Energies are from the Fermi level, and states are counted down to −12 eV, or −17 for Al 3p and P 3p. A shell may have gaps between its marks, so its centre is a mean and needn't be a level. Weight in a distant band can pull a mark far out, and the centre too.", "Densities of states are of both spins, and are converged to about 5%, except beside narrow peaks and in dips. Those at the Fermi level are averaged over about 0.1 eV, so beside a steep edge they take in its tail.", "The rest of the states lies in shells that aren't named, such as most elements' outer s, or in no orbital, as between the atoms. Most metals' empty p shells aren't projected on, so their neighbours' counts and shares take in part of that weight."], "structure": {"cell": {"a": 5.431}, "sites": [["Ni", "4a", 0, 0, 0], ["Al", "4c", 0.25, 0.25, 0.25], ["P", "4d", 0.75, 0.75, 0.75]], "relaxed_in": "r²SCAN", "starting_structure": "a calculated one from the Alexandria database"}, "values": {"filled_shells": {"Ni 3d": {"electrons_per_atom": 8.9, "centre_eV": -3.63, "lower_mark_eV": -5.6, "upper_mark_eV": -2.3}, "Al 3p": {"electrons_per_atom": 1.9, "centre_eV": null, "lower_mark_eV": null, "upper_mark_eV": -2.3}, "P 3p": {"electrons_per_atom": 3.8, "centre_eV": -5.58, "lower_mark_eV": -8.6, "upper_mark_eV": -1.9}}, "states_at_the_fermi_level_per_eV_per_atom": 0.16, "mean_states_per_eV_per_atom_in_ranges_from_the_fermi_level": {"−1.5 to 0 eV": 0.14, "−0.3 to 0 eV": 0.093, "0 to 0.3 eV": 0.18, "0 to 1.5 eV": 0.38}, "shares_at_the_fermi_level_percent": {"Ni 3d": 44, "P 3p": 15, "Al 3p": 3, "the rest": 38}, "states_at_the_fermi_level_per_eV_per_atom_of_its_element": {"Ni 3d": 0.21, "Al 3p": 0.015, "P 3p": 0.07}}, "ground_state": {"method": "r²SCAN", "program": "our DFT code", "energy_above_hull_meV_per_atom": 95, "magnetic_order": "none"}, "notes_on_the_results": {"notes": ["Part of Al 3p lies far down, among the s bands, which pull its lower mark down to −13.3 eV, and can pull its centre too, which comes out at −6.54 eV, so neither is given as a value.", "Within 1.5 eV of the Fermi level the density of states, per eV and atom and averaged over about 0.1 eV, is highest (0.67) at +1.15 eV. Within 1.5 eV of the Fermi level it is lowest (0.069) at −0.25 eV."]}, "run_times": {"this_property": ["Our DFT code, r²SCAN single point with density of states (3 atoms, 11×11×11 k-mesh, 21×21×21 k-mesh for the density of states): 9 s on 4 vCPUs (Intel Xeon)."]}}